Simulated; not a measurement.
{"formula": "PbLuAuS3", "space_group": "Cmcm", "property": "refractive index and optical absorption", "method": {"name": "r²SCAN with spin–orbit coupling, by independent particles, with the shift that would give HSE06's gap without the coupling, and without excitons, local fields or phonons", "program": "dft", "known_error": "In our tests it missed 15 measured gaps of compounds of Tl, Pb or Bi by 0.4 eV on average, mostly too low, and eight refractive indices were 4% too high."}, "notes": ["Each transition is smeared by 0.1 eV, which limits how well an onset is placed.", "The remaining notes are on the crystal's structure and ground state.", "Without spin–orbit coupling, the gap in r²SCAN of a compound of Pb, Bi or Po can be far wider than the real one, as it is in PbTe and Bi₂Te₃.", "With spin–orbit coupling a gap in r²SCAN is usually too narrow, so it needn't be nearer the real one than the gap without."], "caution": "Some of these results are doubtful; see the notes after them.", "structure": {"cell": {"a": 4.016, "b": 14.26, "c": 10.255}, "sites": [["Pb", "4c", 0, 0.3079, 0.25], ["Lu", "4a", 0, 0, 0], ["Au", "4c", 0, 0.6419, 0.25], ["S", "4c", 0, 0.9447, 0.25], ["S", "8f", 0, 0.3735, 0.5253]], "relaxed_in": "r²SCAN", "starting_structure": "a calculated one from the Open Quantum Materials Database"}, "values": {"refractive_index_at_long_wavelengths": 2.98, "electronic_permittivity": 8.88, "refractive_index_at_589_nm": 3.67, "refractive_index_at_589_nm_by_polarisation": {"along a": 3.45, "along b": 3.97, "along c": 3.58}, "birefringence_at_long_wavelengths": 0.164, "birefringence_at_589_nm": 0.524, "abbe_number": null, "onset_of_direct_absorption_at_1_per_μm_eV": 2.04, "onset_above_band_gap_eV": 0.53, "onset_of_direct_absorption_at_10_per_μm_eV": 2.37, "direct_absorption_at_589_nm_per_μm": 2.0, "efficiency_of_an_ideal_solar_cell_0.5_μm_thick_by_direct_absorption_percent": 15.9}, "ground_state": {"method": "r²SCAN", "program": "dft", "energy_above_hull_meV_per_atom": 28, "magnetic_order": "none"}, "notes_on_the_results": {"notes": ["Every transition is moved up by 0.31 eV, which without the coupling would make the least direct gap 2.12 eV, as in HSE06. The coupling narrows r²SCAN's least direct gap by 0.25 eV, to 1.56 eV, which the shift makes 1.87 eV. It narrows r²SCAN's band gap by 0.31 eV, and the same change turns the 1.81 eV in HSE06 into 1.51 eV.", "The absorption at 589 nm is rough: near that height above the edge, a sum on this k-mesh without the coupling is up to 50% off the converged absorption. The absorption that is given below without the coupling is the converged one.", "Some polarisation reaches 1 per μm at 1.97 eV, and at 2.16 eV all of them do, a spread of 0.19 eV. By axis, it is first reached at 2.09 eV along a, 1.97 eV along b and 2.16 eV along c.", "Up to 9 eV, the mean ε₂, smoothed by 0.1 eV, has a peak of 12 at 4.0 eV.", "Light of 589 nm lies above the direct gap, so the index there is the real part of a complex one, which we haven't tested and which can change fast with the wavelength. The mean index rises by 0.5621 from 656 to 486 nm, for an Abbe number of 4.8, which doesn't count, since the crystal absorbs at or near those wavelengths.", "Sunlight (AM1.5G) offers 28.7 mA/cm² above the band gap of 1.51 eV, of which a film 500 nm thick on a mirror, with no reflection at its front, absorbs 14.5 by direct transitions. With only the radiative loss of a perfect absorber with that gap, a film's efficiency would be 15.9%. With so indirect a gap a real film also absorbs with a phonon's help, as silicon does, and could be far more efficient.", "Without the coupling, by the same functional and shift, absorption would reach 1 per μm at 2.44 eV, which is 0.63 eV above its band gap of 1.81 eV; the spread between polarisations would be 0.28 eV; the index at 589 nm would be 3.32; a film's efficiency would be 11.3%."]}, "run_times": {"this_property": ["r²SCAN single point (12 atoms, 48 k-points): 12 s on 4 vCPUs (Intel Xeon).", "HSE06 single point with band energies (12 atoms, 48 k-points, bands at 2 k-points): 34 s on 16 vCPUs (Intel Xeon).", "r²SCAN+SOC single point with band energies (12 atoms, 48 k-points, with a search for the band edges over many further k-points): 17 s on 16 vCPUs (Intel Xeon).", "r²SCAN+SOC single point with independent-particle optics (12 atoms, 96 k-points, 2,592-point k-mesh for the optics, 282 bands): 15 min on 16 vCPUs (Intel Xeon).", "r²SCAN single point with independent-particle optics (12 atoms, 96 k-points, 2,592-point k-mesh for the optics, 141 bands): 93 s on 16 vCPUs (Intel Xeon).", "r²SCAN single point with independent-particle optics (12 atoms, 81 k-points, 141 bands, k·p interpolation between the k-points): 84 s on 4 vCPUs (Intel Xeon).", "Together these used 4.7 vCPU-hours."]}}